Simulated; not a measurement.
{"formula": "Np(BF4)3", "space_group": "P6_3/m", "property": "magnetic ground state among collinear orders", "method": {"name": "r²SCAN+U (U = 1 eV on Np)", "program": "dft", "known_error": "Our tests don't give its error for the magnetic order of a compound of Np or Pu, and it can choose the wrong order, or give one to a crystal that really has none."}, "notes": ["The moments are spins alone, and a site's is that within a sphere whose radius is about 0.4 of its atom's shortest bond.", "The values with spin–orbit coupling rest on a further run, with no atom moved and the spins started along c. All the others leave it out. A small change in an actinide's spin doesn't show that the coupling matters little.", "The moments on neptunium are the spins alone, without the orbital moment, which opposes the spin and is usually as large or larger. The real moments on neptunium, and their order, may be quite different, or they may vanish.", "This is the lowest state found from five collinear starts.", "With spin–orbit coupling a gap in r²SCAN+U is usually too narrow, so it needn't be nearer the real one than the gap without."], "caution": "Some of these results are doubtful; see the notes after them.", "values": {"magnetic_order": "ferromagnetic", "kind_of_order_is_decided_in_this_method": false, "net_moment_μB_per_formula_unit": 4.0, "magnetisation_T": 0.22, "site_moments_μB": {"Np": 3.57}, "with_spin_orbit": {"sizes_of_spin_moments_μB": {"Np": 3.45}, "net_spin_moment_μB_per_formula_unit": 3.88}, "without_it_on_the_same_k_points": {"sizes_of_spin_moments_μB": {"Np": 3.57}, "net_spin_moment_μB_per_formula_unit": 4.0}}, "structure": {"cell": {"a": 9.047, "c": 5.874}, "sites": [["Np", "2c", "1/3", "2/3", 0.25], ["B", "6h", 0.3842, 0.0931, 0.25], ["F", "6h", 0.0244, 0.4715, 0.25], ["F", "6h", 0.2145, 0.0131, 0.25], ["F", "12i", 0.2002, 0.7433, 0.5556]], "relaxed_in": "r²SCAN+U (U = 1 eV on Np)", "starting_structure": "a calculated one from the Alexandria database"}, "ground_state": {"method": "r²SCAN+U", "program": "dft", "energy_above_hull_meV_per_atom": 0}, "notes_on_the_results": {"notes": ["The lowest orders that were compared lie within 1 meV per magnetic atom of each other, so in this method the crystal would order only below about 10 K, if at all, unless other pairs of spins couple more strongly.", "The magnetic order is undecided, since the lowest states are too close to rank with confidence. One of them has opposed spins and no net moment, and the values are for another.", "An order of the f orbitals shifts atoms by up to 0.01 Å, which is averaged out in the structure that is given.", "The electrons with a U may settle in several states, and this is the lowest that a search found in this cell. The orbitals with a U have less symmetry than the starting structure, and the atoms were free to follow. A run that starts from free atoms' orbitals, with high parallel spins, ends instead in another insulating state. That lies 13 meV per atom above the lowest state that a search of the orbitals finds, with both on a starting guess that a learned potential had relaxed and DFT hadn't."]}}